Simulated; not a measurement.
{"property": "adsorption energy", "adsorbate": "CO", "adsorbate_name": "carbon monoxide", "adsorbate_formula": "CO", "surface": "bare Ir(111)", "series": ["Adsorption of light diatomic gases on bare Ir(111), changing the molecule", "Adsorption of CO on the close-packed faces of bare metals, changing the metal"], "definition": "The energy of the slab with one adsorbate, less those of the relaxed clean slab and the free adsorbate, so that a negative one means binding. It has no zero-point, thermal or spin–orbit term.", "method": "Plane-wave PAW DFT, with a dipole correction and Gaussian smearing of 0.2 eV, extrapolated to none. r²SCAN+rVV10 relaxed the slabs at a cutoff of 570 eV with a shifted 2×2 mesh, and their energies are single points with a shifted 3×3 mesh. rev-vdW-DF2, vdW-DF2 and RPBE each relaxed the lowest structure and its references again, with no search of its own (so a looser form may be lower in it) and with the slab scaled to its own lattice, at 510 eV (570 for vdW-DF2). The free adsorbate is in a box, at Γ with 0.01 eV of smearing. The DFT code's cutoffs are the middle of a smooth edge, and its single points have its search for lower electronic states. The slab's runs have no spin.", "slab": "The slab was cut from the bulk crystal, with 4 atomic layers. The lowest 2 are held at the bulk's places. Its cell has 64 Ir, and one adsorbate on one side, which is 0.98 per nm².", "search": "The learned potential PET-MAD with D3 and another learned potential proposed poses from 208 starts and 24 further moves. DFT took a few steps in 7 trials, and went on to relax 2. The search was for the whole molecule, and didn't look for its reactions, whose products may lie much lower. Starts were put in contact, so a barrier may lie between the gas and a structure here.", "known_errors": "Against 21 measured energies of atoms, CH₃, CO and NO on late transition metals, most at a higher coverage than ours, r²SCAN+rVV10 failed our check. It missed them by 0.55 eV on average (23% of their mean), always binding too strongly, and changes between like cases by 0.14 eV (38%). The other methods' errors in the energies were 20% in rev-vdW-DF2, 8% in vdW-DF2 and 8% in RPBE. For CO and NO alone r²SCAN+rVV10's error was 51%, and it put CO on another site on 4 of 5 metals where it is measured on top. Against the RPA on its own structures, on Cu, Ru, Mo and TiN, r²SCAN+rVV10 bound molecules more strongly by 0.42 eV on average (44%, in 38 cases), and atoms and radicals by 0.45 eV (12%, in 17). rev-vdW-DF2 did so by 21% and 13%. In 70 random cases, two searches that were at least as thorough as this one differed by over 0.05 eV in five (by up to 1.2 eV, or about 50%), and in a sixth only one of them found a minimum with the molecule whole. So a lower structure is missed in a few per cent or more. In 25 cases, 1.3 to 2 times the area moved the energy by 0.02 eV on average (1%), and 0.19 at most. On ten metallic faces two more held layers moved CO's and O's energies by 0.06 eV on average (2%), and by 0.13 at most. ", "adsorption_energy_eV": {"r²SCAN+rVV10": -2.3, "rev-vdW-DF2": -2.08, "vdW-DF2": -1.65, "RPBE": -1.74}, "agreement": "The 4 functionals agree on the sign. They span 0.65 eV, or 28% of r²SCAN+rVV10's value.", "log10_of_the_desorption_rate_per_s": {"about": "Only an estimate, which takes the binding energy for the barrier. Its prefactor of 1e15 per second is assumed, and could be off by two or three powers of ten. Each 0.1 eV of error in the energy is about another, and r²SCAN+rVV10 mostly binds too strongly, so the true rate is probably higher, and may lie outside the range. A reaction may come first.", "150 °C": {"r²SCAN+rVV10": -12, "range_over_the_functionals": [-12, -5]}, "300 °C": {"r²SCAN+rVV10": -5, "range_over_the_functionals": [-5, 0]}}, "in_r²SCAN+rVV10": {"geometry": {"about": "A bond here is a distance within 0.4 Å of the sum of two covalent radii, or 0.3 Å with H.", "binding": "Its C is bonded to 1 Ir of the surface.", "bonds_to_the_surface": {"adsorbate C to surface Ir": {"ang": [1.83], "bond_index_ICOBI": [1.04]}}, "height_of_its_lowest_C_over_the_outermost_Ir_ang": 2.05, "its_most_changed_bonds_free_and_adsorbed_ang": {"C–O": [[1.126, 1.147]]}, "largest_move_in_the_slab_but_for_H_ang": {"Ir": 0.22}, "shortest_distance_to_its_periodic_images_ang": 10.84}, "parts_of_the_energy_eV": {"straining_the_slab": 0.28, "straining_the_adsorbate": 0.03, "joining_the_two_in_those_shapes": -2.61}, "rVV10's_term_within_the_whole_eV": -0.15, "bader_charges_e": {"net_on_the_adsorbate's_atoms": -0.11, "at_its_closest_bonds_before_and_after": {"adsorbate C": [1.21, 1.05], "surface Ir": [-0.07, 0.11]}}, "dipole_of_the_free_adsorbate_debye": 0.18, "work_function_clean_and_covered_eV": [5.63, 5.69], "d_band_centre_of_the_clean_site_from_the_fermi_level_eV": {"Ir": -2.32}, "vibrations": {"about": "Harmonic and unscaled. The slab is fixed. Modes against the surface are rough, and those under 100 cm⁻¹ aren't listed.", "free_per_cm": [2196], "adsorbed_per_cm": [2069, 510, 471, 471], "change_of_zero_point_energy_on_adsorption_eV": 0.09}, "other_relaxed_structures": [{"binding": "Its C is bonded to 3 Ir of the surface, in a hollow with an atom of the next layer beneath it.", "closest_bonds": ["adsorbate C to surface Ir, 2.10 Å", "adsorbate C to surface Ir, 2.10 Å"], "energy_from_the_same_zero_eV": -1.96}], "structure": {"about": "In Å, from the slab's nearest atom, with z along the outward normal.", "cell_ang": [[10.844, 0.0, 0.0], [-5.422, 9.391, 0.0], [0.0, 0.0, 24.0]], "adsorbate": ["C 0.00 0.00 1.83", "O 0.00 0.00 2.98"], "nearest_atoms_of_the_slab": ["Ir 0.00 0.00 0.00", "Ir 1.36 2.37 -0.23", "Ir -1.36 2.37 -0.23", "Ir -2.74 0.00 -0.23", "Ir -1.37 -2.37 -0.23", "Ir 2.74 0.00 -0.23", "Ir 1.37 -2.37 -0.23", "Ir -1.34 0.78 -2.38", "Ir 1.34 0.77 -2.38", "Ir 0.00 -1.55 -2.38"]}}, "as_the_other_functionals_relaxed_it": {"rev-vdW-DF2": {"lattice_longer_by_percent": 0.6, "bond_from_its_C_to_Ir_ang": 1.85}, "vdW-DF2": {"lattice_longer_by_percent": 4.0, "bond_from_its_C_to_Ir_ang": 1.87}, "RPBE": {"lattice_longer_by_percent": 1.4, "bond_from_its_C_to_Ir_ang": 1.85}}, "orbital_levels_from_the_vacuum_eV": {"about": "An empty level within 1.2 eV of the vacuum is left out.", "r²SCAN+rVV10": {"free_adsorbate": {"highest_filled": -9.43, "lowest_empty": -1.61}}}, "runs_below": "They are those on the slab with its adsorbate, and any that ran out of memory. The references' had like inputs, and are left out with their warnings. The first steps were stopped after six on purpose, which the DFT code can call a failure.", "run_times": ["relaxations with a learned potential, and not DFT (66 atoms): 19 s on one shared H100.", "search for poses with the learned potential PET-MAD-S 1.6.0 and D3 (66 atoms): 381 s on 16 vCPUs (Intel Xeon).", "r²SCAN+rVV10 first steps from several poses in the DFT code, 2 runs (66 atoms): 481 to 699 s each on 8 vCPUs (AMD EPYC).", "r²SCAN+rVV10 forces at displaced structures, for vibrations, in the DFT code (66 atoms): 847 s on 8 vCPUs (AMD EPYC).", "r²SCAN+rVV10 single point, 2 runs (66 atoms): 257 to 773 s each on 8 vCPUs (AMD EPYC).", "rev-vdW-DF2 relaxation (66 atoms): 154 s on 8 vCPUs (AMD EPYC).", "rev-vdW-DF2 single point (66 atoms): 99 s on 8 vCPUs (AMD EPYC).", "vdW-DF2 relaxation (66 atoms): 295 s on 8 vCPUs (AMD EPYC).", "vdW-DF2 single point (66 atoms): 167 s on 8 vCPUs (AMD EPYC).", "RPBE relaxation (66 atoms): 124 s on 8 vCPUs (AMD EPYC).", "RPBE single point (66 atoms): 122 s on 8 vCPUs (AMD EPYC)."]}